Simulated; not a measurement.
{"material": "amorphous Si₄O₅N₂", "defect": "Ir in place of Si", "method": "These results are calculated by density functional theory, in the hybrid HSE06 unless a key names another functional. The film is modelled by 6 periodic cells, with no surface, which were chosen from 32 for a low energy, a wide gap and few dangling bonds. First learned NEP potentials quenched them from the melt at about 4 K/ps and a chosen density, with springs against gas molecules, and the learned PET-MAD-S 1.6 annealed those. r²SCAN then aged each by keeping whichever of over 100 local disturbances lowered it, and r²SCAN+rVV10 relaxed it to zero stress. Plain r²SCAN then relaxed its atoms once more. Each site is a random Si atom of a cell. The film only relaxes about the defect, and isn't melted or annealed with it, so an impurity that was there during growth may be bonded otherwise. Our plane-wave PAW DFT code relaxed each charge at fixed volume and spin, first in r²SCAN (500 eV) from distorted starts and from the neighbouring charges' structures, and then in HSE06 (450 eV) from the best of those, at the k-point (¼, ¼, ¼), with Γ too for the band edges. Spin–orbit coupling and zero-point motion are left out. Charged cells have Kumagai and Oba's correction, and vertical levels that of Gake et al., both in our own code, with the film's dielectric constants from perturbation theory in r²SCAN, at Γ in one to three of its cells.", "known_error": "In our tests, mostly on vacancies, H and main-group guests in oxides and nitrides, a site's thermodynamic level in HSE06 moved by 0.05 eV in VASP at the same structures (root mean square), by 0.2 in a cell four times as large, and by 0.2 with 60% more starts, which moved a mean of six sites by 0.1. Most hardly moved, and a few by 1 eV or more. Those starts moved HSE06's vertical levels by 0.4 eV, and formation energies in both HSE06 and r²SCAN by 0.2, apart from two sites in Si₃N₄. Where we compared them, HSE06's gaps of such cells lay from about 1.5 eV under measured ones (SiO₂ and AlN) to about 1 over (Nb₂O₅), so whether a level near an edge is in a real film's gap isn't settled.", "check_against_measurements": "We found no measured level of an identified defect in an amorphous nitride. In HSE06, eleven vertical levels in amorphous oxides were 0.9 eV from measured absorption, photoemission and detrapping energies (root mean square), which misses our bar of 0.6, though an absorption also has the attraction that these leave out. The error in a change was 1.2 eV, against 2.1 for predicting none. HSE06's thermodynamic levels in two silicate glasses failed against redox potentials in melts: under 80% of pairs were in order, and changes were worse than predicting none. A melt compensates each charge and these cells don't, and the errors follow the defect's charge, by about 1 eV for each unit.", "warnings": ["Some of these results are doubtful; see the notes after them."], "definitions": "A level is the Fermi level at which two relaxed charges are equal in energy, whatever barrier lies between them. A vertical level keeps the atoms of its first charge, and has no attraction between electron and hole. Each method's edges are its own highest filled and lowest empty levels of the same cell with nothing added. They can be tail states, and they and the film's own traps can lie on the miscoordinated atoms that a fast quench leaves. U is the level at which a charge gains an electron less that at which it loses one. It is given only at sites where every carrier is on or beside the defect, and the spin on the Ir changes in both steps with no bond between anions made or broken, so its mean needn't be the difference of the mean levels. A carrier counts as spread if under about half of it lies in a sphere of 15 atoms' volume. So small a cell can't hold a shallow, hydrogen-like state. A state with no unpaired electron is spin-restricted. Each method has its own state of each charge, which is the lowest that it found, except that one with a spread carrier has to be 0.7 eV lower to count, and one with a carrier trapped elsewhere 0.5 eV. Charges that weren't tried can be lower, as the film itself can trap further carriers. A bond is any contact within 0.45 Å of the covalent radii's sum that no third atom bridges at over 80°. Formation energies have the Fermi level at the method's own valence edge, and exchange atoms with fcc Ir and Si. They leave out what the glass itself gained, where undoing the defect shows a gain. If the Ir held all the change, its formal valence would be the charge plus 4.", "charges_tried": ["+1", "0", "−1", "−2"], "charges_left_out_as_too_large_for_the_cell": ["−3"], "sites": 6, "levels": [{"charges": "+1/0", "above_valence_edge_in_hse06_ev": {"mean": 0.9, "standard_deviation": 0.44, "sites": 6}, "below_conduction_edge_in_hse06_ev": {"mean": 4.55, "standard_deviation": 0.19, "sites": 6}, "above_valence_edge_by_site_in_hse06_ev": [1.48, 0.48, 0.75, 1.1, 0.36, 1.22], "above_valence_edge_in_r2scan_ev": {"mean": 0.4, "standard_deviation": 0.4, "sites": 6}}, {"charges": "0/−1", "above_valence_edge_in_hse06_ev": {"mean": 2.62, "standard_deviation": 0.37, "sites": 6}, "below_conduction_edge_in_hse06_ev": {"mean": 2.83, "standard_deviation": 0.19, "sites": 6}, "above_valence_edge_by_site_in_hse06_ev": [3.28, 2.37, 2.38, 2.48, 2.39, 2.85], "above_valence_edge_in_r2scan_ev": {"mean": 2.06, "standard_deviation": 0.41, "sites": 6}}, {"charges": "−1/−2", "above_valence_edge_in_hse06_ev": {"mean": 4.54, "standard_deviation": 0.59, "sites": 6}, "below_conduction_edge_in_hse06_ev": {"mean": 0.91, "standard_deviation": 0.53, "sites": 6}, "above_valence_edge_by_site_in_hse06_ev": [5.37, 4.38, 4.34, 3.64, 4.53, 4.99], "above_valence_edge_in_r2scan_ev": {"mean": 3.81, "standard_deviation": 0.53, "sites": 6}}], "vertical_levels": [{"from_charge": "+1", "to_charge": "0", "above_valence_edge_in_hse06_ev": {"mean": 2.01, "standard_deviation": 0.45, "sites": 6}, "below_conduction_edge_in_hse06_ev": {"mean": 3.44, "standard_deviation": 0.2, "sites": 6}, "above_valence_edge_by_site_in_hse06_ev": [2.82, 1.79, 1.68, 2.18, 1.6, 1.98]}, {"from_charge": "0", "to_charge": "+1", "above_valence_edge_in_hse06_ev": {"mean": -0.12, "standard_deviation": 0.49, "sites": 6}, "below_conduction_edge_in_hse06_ev": {"mean": 5.57, "standard_deviation": 0.29, "sites": 6}, "above_valence_edge_by_site_in_hse06_ev": [0.32, -0.38, -0.15, 0.03, -0.93, 0.39], "notes_on_hse06": ["At 3 of the 6 sites it lies within the valence band."]}, {"from_charge": "0", "to_charge": "−1", "above_valence_edge_in_hse06_ev": {"mean": 3.66, "standard_deviation": 0.36, "sites": 6}, "below_conduction_edge_in_hse06_ev": {"mean": 1.79, "standard_deviation": 0.17, "sites": 6}, "above_valence_edge_by_site_in_hse06_ev": [4.31, 3.5, 3.52, 3.71, 3.24, 3.7]}, {"from_charge": "−1", "to_charge": "0", "above_valence_edge_in_hse06_ev": {"mean": 1.56, "standard_deviation": 0.54, "sites": 6}, "below_conduction_edge_in_hse06_ev": {"mean": 3.89, "standard_deviation": 0.37, "sites": 6}, "above_valence_edge_by_site_in_hse06_ev": [2.35, 1.41, 0.93, 1.12, 1.54, 2.02]}, {"from_charge": "−1", "to_charge": "−2", "above_valence_edge_in_hse06_ev": {"mean": 5.85, "standard_deviation": 0.67, "sites": 6}, "below_conduction_edge_in_hse06_ev": {"mean": -0.4, "standard_deviation": 0.67, "sites": 6}, "above_valence_edge_by_site_in_hse06_ev": [6.53, 5.88, 5.53, 4.69, 6.12, 6.38], "notes_on_hse06": ["At 5 of the 6 sites it lies within the conduction band."]}, {"from_charge": "−2", "to_charge": "−1", "above_valence_edge_in_hse06_ev": {"mean": 3.08, "standard_deviation": 0.5, "sites": 6}, "below_conduction_edge_in_hse06_ev": {"mean": 2.37, "standard_deviation": 0.31, "sites": 6}, "above_valence_edge_by_site_in_hse06_ev": [3.81, 2.67, 3.09, 2.87, 2.53, 3.53]}], "u_by_charge_in_hse06_ev": {"0": {"mean": 1.72, "standard_deviation": 0.23, "sites": 6}, "−1": {"mean": 1.92, "standard_deviation": 0.38, "sites": 6}}, "states_in_hse06": [{"charge": "+1", "sites_by_where_its_carriers_lie": {"on or beside the defect": 6}, "sites_where_it_is_the_lowest_of_the_charges_tried_somewhere_in_the_gap": 6, "sites_by_unpaired_electrons": {"0": 4, "2": 2}, "sites_by_element_with_most_spin": {"Ir": 2}, "spin_on_the_added_Ir_where_the_state_has_unpaired_electrons": {"mean": 1.05, "standard_deviation": 0.05, "sites": 2}, "bonds_of_the_added_Ir": {"O": {"mean_number": 2.3, "mean_length_angstrom": 1.87}, "N": {"mean_number": 1.8, "mean_length_angstrom": 1.9}, "Si": {"mean_number": 0.2, "mean_length_angstrom": 2.33}}, "formation_energy_in_r2scan_ev": {"mean": 7.78, "standard_deviation": 1.33, "sites": 6}}, {"charge": "0", "sites_by_where_its_carriers_lie": {"on or beside the defect": 6}, "sites_where_it_is_the_lowest_of_the_charges_tried_somewhere_in_the_gap": 6, "sites_by_unpaired_electrons": {"1": 6}, "sites_by_element_with_most_spin": {"Ir": 6}, "spin_on_the_added_Ir_where_the_state_has_unpaired_electrons": {"mean": 0.6, "standard_deviation": 0.05, "sites": 6}, "bonds_of_the_added_Ir": {"O": {"mean_number": 2.5, "mean_length_angstrom": 1.96}, "N": {"mean_number": 1.8, "mean_length_angstrom": 1.94}}, "formation_energy_in_r2scan_ev": {"mean": 8.18, "standard_deviation": 1.38, "sites": 6}}, {"charge": "−1", "sites_by_where_its_carriers_lie": {"on or beside the defect": 6}, "sites_where_it_is_the_lowest_of_the_charges_tried_somewhere_in_the_gap": 6, "sites_by_unpaired_electrons": {"0": 5, "2": 1}, "sites_by_element_with_most_spin": {"Ir": 1}, "spin_on_the_added_Ir_where_the_state_has_unpaired_electrons": {"mean": 1.07, "sites": 1}, "bonds_of_the_added_Ir": {"O": {"mean_number": 2.7, "mean_length_angstrom": 2.03}, "N": {"mean_number": 1.8, "mean_length_angstrom": 2.01}, "Si": {"mean_number": 0.2, "mean_length_angstrom": 2.36}}, "formation_energy_in_r2scan_ev": {"mean": 10.24, "standard_deviation": 1.49, "sites": 6}}, {"charge": "−2", "sites_by_where_its_carriers_lie": {"on or beside the defect": 6}, "sites_where_it_is_the_lowest_of_the_charges_tried_somewhere_in_the_gap": 6, "sites_by_unpaired_electrons": {"1": 6}, "sites_by_element_with_most_spin": {"Ir": 5, "N": 1}, "spin_on_the_added_Ir_where_the_state_has_unpaired_electrons": {"mean": 0.64, "standard_deviation": 0.17, "sites": 6}, "bonds_of_the_added_Ir": {"O": {"mean_number": 2.7, "mean_length_angstrom": 2.07}, "N": {"mean_number": 1.7, "mean_length_angstrom": 2.08}, "Si": {"mean_number": 0.3, "mean_length_angstrom": 2.26}}, "formation_energy_in_r2scan_ev": {"mean": 14.05, "standard_deviation": 1.7, "sites": 6}}], "film": {"cells": 6, "atoms_in_a_cell": {"N": 20, "O": 50, "Si": 40}, "atoms_of_all_its_cells_by_number_of_bonds_in_r2scan": {"N": {"2": 3, "3": 117}, "O": {"2": 298, "3": 2}, "Si": {"3": 1, "4": 239}}, "density_in_r2scan_rvv10_g_per_cm3": 2.5, "static_dielectric_constant_in_r2scan": 4.69, "electronic_dielectric_constant_in_r2scan": 2.55, "gap_in_hse06_ev": 5.45, "gap_in_r2scan_ev": 4.48, "cells_found_to_trap_one_hole_stably_with_nothing_added_in_hse06": "6 of 6", "level_of_that_hole_above_valence_edge_in_hse06_ev": {"mean": 0.21, "standard_deviation": 0.18, "sites": 6}, "cells_found_to_trap_one_electron_stably_with_nothing_added_in_hse06": "6 of 6", "level_of_that_electron_above_valence_edge_in_hse06_ev": {"mean": 4.62, "standard_deviation": 0.86, "sites": 6}}, "notes_on_the_results": {"warnings": ["HSE06 often shares a hole between two O in silica, as at five of our six sites of Al there, where spin resonance finds it on one."]}, "run_times": ["a batch of r²SCAN relaxations in our DFT code, 107 runs (110 atoms): 12 to 1,109 s each on 16 vCPUs (AMD EPYC, Intel Xeon).", "a batch of r²SCAN single points in our DFT code, 6 runs (110 atoms): 8 to 16 s each on 16 vCPUs (AMD EPYC).", "a batch of HSE06 relaxations in our DFT code, 38 runs (110 atoms): 65 to 1,026 s each on 16 vCPUs (AMD EPYC).", "a batch of HSE06 single points in our DFT code, 12 runs (110 atoms): 26 to 3,876 s each on 16 vCPUs (AMD EPYC)."]}